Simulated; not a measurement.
{"formula": "(NH4)2PtCl6", "space_group": "Fm-3m", "property": "refractive index and optical absorption", "method": {"name": "r²SCAN+rVV10 by independent particles, moved to HSE06's gap, without excitons, local fields, phonons or spin–orbit coupling", "program": "dft", "known_error": "In our tests on three crystals of molecules or rare-gas atoms the refractive index was 6 to 9% too high, partly because their relaxed cells are denser than the measured ones."}, "notes": ["If p, d or f levels of Pt form a band edge, spin–orbit coupling mixes them, which can brighten a weak or forbidden transition, though not one that parity forbids.", "If this gap lies between the filled and the empty d levels of Pt, excitations within that shell can absorb light far below it.", "The onsets rest on HSE06's gap, which is too narrow in such crystals, and leave out excitons, which lower a real edge and so take back much of that error, or reverse it. In our two tests, that gap lay 0.3 and 0.4 eV above the measured edge of absorption.", "The remaining notes are on the crystal's structure and ground state.", "With spin–orbit coupling a gap in r²SCAN+rVV10 is usually too narrow, so it needn't be nearer the real one than the gap without."], "caution": "Some of these results are doubtful; see the notes after them.", "structure": {"cell": {"a": 9.724}, "sites": [["N", "8c", 0.25, 0.25, 0.25], ["H", "32f", 0.3108, 0.3108, 0.3108], ["Pt", "4a", 0, 0, 0], ["Cl", "24e", 0.2397, 0, 0]], "relaxed_in": "r²SCAN+rVV10", "starting_structure": "a calculated one from the Open Quantum Materials Database"}, "values": {"refractive_index_at_long_wavelengths": 1.94, "electronic_permittivity": 3.77, "refractive_index_at_589_nm": 2.02, "abbe_number": 17, "onset_of_direct_absorption_at_1_per_μm_eV": 3.54, "onset_above_band_gap_eV": 0.52, "onset_of_direct_absorption_at_10_per_μm_eV": 3.96, "direct_absorption_at_589_nm_per_μm": 0, "efficiency_of_an_ideal_solar_cell_0.5_μm_thick_by_direct_absorption_percent": 1.4}, "measured": ["Measured: refractive index 1.8 (at 589 nm, 298 K)."], "ground_state": {"method": "r²SCAN+rVV10", "program": "dft", "energy_above_hull_meV_per_atom": 5, "magnetic_order": "none"}, "notes_on_the_results": {"notes": ["Every transition is moved up by 1.12 eV, which makes the least direct gap 3.02 eV, as in HSE06. That is also its band gap.", "The transition across r²SCAN+rVV10's least direct gap, at X, is forbidden or nearly so: its Kane energy 2|p|²/m is under 0.01 eV. The first transition at that point whose mean Kane energy is 1 eV or more lies 0.85 eV higher.", "Direct absorption that is under 1 per μm, but can still matter in a thick piece, begins at the least direct gap of 3.02 eV.", "Up to 10 eV, the mean ε₂, smoothed by 0.1 eV, has peaks of 3.9 at 4.7 eV and 4.9 at 6.3 eV.", "Sunlight (AM1.5G) offers 1.7 mA/cm² above the band gap of 3.02 eV, of which a film 500 nm thick on a mirror, with no reflection at its front, absorbs 0.6. With only the radiative loss of a perfect absorber with that gap, a film's efficiency would be 1.4%.", "Spin–orbit coupling, which is left out, narrows the least direct gap by 0.11 eV, and may move the onsets by as much.", "The remaining notes are on the crystal's structure and ground state.", "The crystal lies 5 meV per atom above another structure of this formula, one built by analogy with a form of N₂H₈PdCl₆, in space group P2_1/c.", "In our tests on crystals of molecules, so narrow a gap in r²SCAN+rVV10 was typically 25 to 40% narrower than HSE06's."]}, "run_times": {"this_property": ["HSE06 single point (17 atoms, 4×4×4 k-mesh): 12 s on 16 vCPUs (AMD EPYC).", "r²SCAN+rVV10 single point with independent-particle optics (17 atoms, 4×4×4 k-mesh, 95 bands, k·p interpolation between the k-points): 24 s on 4 vCPUs (AMD EPYC).", "r²SCAN+rVV10 single point with independent-particle optics (17 atoms, 4×4×4 k-mesh, 1 k-point for the optics, 30 empty bands): 15 s on 4 vCPUs (AMD EPYC).", "Together these used 5.8 vCPU-minutes."]}}